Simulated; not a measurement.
{"formula": "Ca5NbN4F2", "space_group": "Amm2", "property": "band gap and magnetic moments under pressure", "method": {"name": "r²SCAN, from cells of slightly less and more volume with the shape and atoms relaxed, at 0 K", "program": "dft", "known_error": "In our tests of r²SCAN on nine mostly stiff crystals without moments, the gap's dE/d ln V was on average 1.0 eV from the measured one and its dE/dP 7 meV per GPa, though a soft crystal's error per GPa can be many times that, and those tests say nothing of a magnet's slopes."}, "notes": ["The remaining notes are on the crystal's structure and ground state.", "r²SCAN can choose the wrong magnetic order, or give one to a crystal that really has none."], "caution": "The crystal's structure or ground state is in some doubt; see the notes after the results.", "values": {"gap_slope_with_pressure_meV_per_GPa": 18.0, "gap_slope_with_log_volume_eV": -1.28, "least_direct_gap_slope_with_log_volume_eV": 2.07, "log_moment_slope_with_log_volume": 0.0, "hydrostatic_bulk_modulus_GPa": 70.9}, "structure": {"cell": {"a": 6.941, "b": 9.635, "c": 5.79}, "sites": [["Ca", "2a", 0, 0, 0], ["Ca", "8f", 0.2705, 0.1763, 0.4987], ["Nb", "2b", 0.5, 0, 0.0091], ["N", "4c", 0.2756, 0, 0.2111], ["N", "4e", 0.5, 0.1673, 0.8123], ["F", "4d", 0, 0.2225, 0.8185]], "relaxed_in": "r²SCAN", "starting_structure": "a calculated one from the Alexandria database"}, "ground_state": {"method": "r²SCAN", "program": "dft", "energy_above_hull_meV_per_atom": 85, "band_gap_eV": 0.21, "magnetic_order": "ferromagnetic", "kind_of_order_is_decided_in_this_method": false}, "notes_on_the_results": {"notes": ["With 1% less and more volume (steps of 0.01 in ln V), and the shape and atoms relaxed, in the same magnetic order, the pressure changes by +0.73 and −0.68 GPa, which is a bulk modulus of 70.9 GPa. Each 1% of volume changes a by 0.37%, b by 0.34% and c by 0.29%.", "The r²SCAN gap changes by +13 meV when squeezed and by −13 meV when stretched, so dE/d ln V is −1.28 eV and dE/dP is 18.0 meV per GPa.", "The least direct gap changes by −20 meV when squeezed and by +21 meV when stretched, so its dE/d ln V is 2.07 eV and its dE/dP is −29.2 meV per GPa.", "The integral of the spin density's size, which is 0.08 μB per atom, changes by 0.00% when squeezed and by 0.00% when stretched, so d ln m/d ln V is 0.00. The net moment doesn't change.", "The remaining notes are on the crystal's structure and ground state.", "The magnetic order is undecided, since a rougher run with opposed spins, which are slight within the atomic spheres, ended near or below parallel spins and wasn't followed up.", "In r²SCAN, a gap as narrow as this crystal's is often half the real one, or less."]}, "run_times": {"this_property": ["r²SCAN relaxation in a fixed cell, 8 runs (12 atoms, 192 k-points, spin-polarised): from 12 s (1 step) to 40 s (5 steps) on 16 vCPUs (AMD EPYC), summing to 3.2 min.", "r²SCAN single point with band energies, 3 runs (12 atoms, 192 k-points, spin-polarised): from 19 s (bands at 110 k-points) to 26 s (bands at 129 k-points) on 16 vCPUs (AMD EPYC), summing to 69 s.", "Together these used 70 vCPU-minutes."]}}